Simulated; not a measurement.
{"formula": "Rb3Y3PtO8", "space_group": "R-3m", "property": "refractive index and optical absorption", "method": {"name": "r²SCAN by independent particles, moved to HSE06's gap, without excitons, local fields, phonons or spin–orbit coupling", "program": "dft", "known_error": "In our tests on 54 crystals with direct gaps over 1.2 eV, it missed the refractive index measured below the gap by 3% on average, while Abbe numbers were about a quarter too high, and absorption near the edge was often only half the measured."}, "notes": ["If p, d or f levels of Pt form a band edge, spin–orbit coupling mixes them, which can brighten a weak or forbidden transition, though not one that parity forbids, and can shrink the spread between polarisations.", "If this gap lies between the filled and the empty d levels of Pt, excitations within that shell can absorb light far below it.", "The onsets share the error of HSE06's gap. We have no test on such crystals, and in our tests on nine compounds of Pd, Pt or Ir without moments, none an oxide, fluoride or chloride, HSE06 missed the measured gap by 0.3 eV on average, either way.", "Coordinates of k are in the reciprocal axes of the conventional cell.", "The remaining notes are on the crystal's structure and ground state.", "In our tests on compounds of Rh, Ir, Pd, Pt or Au with oxygen or a halogen, the gap in r²SCAN was typically 30 to 50% narrower than HSE06's, which may itself be too wide.", "With spin–orbit coupling a gap in r²SCAN is usually too narrow, so it needn't be nearer the real one than the gap without."], "caution": "Some of these results are doubtful; see the notes after them.", "values": {"refractive_index_at_long_wavelengths": 1.88, "electronic_permittivity": 3.54, "refractive_index_at_589_nm": 1.92, "refractive_index_at_589_nm_by_polarisation": {"across c": 1.97, "along c": 1.83}, "birefringence_at_long_wavelengths": 0.124, "birefringence_at_589_nm": 0.14, "abbe_number": 29, "onset_of_direct_absorption_at_1_per_μm_eV": 4.58, "onset_above_band_gap_eV": 1.23, "onset_of_direct_absorption_at_10_per_μm_eV": 4.89, "direct_absorption_at_589_nm_per_μm": 0, "efficiency_of_an_ideal_solar_cell_0.5_μm_thick_by_direct_absorption_percent": 0.1}, "structure": {"cell": {"a": 6.768, "c": 19.565}, "sites": [["Rb", "9d", 0.5, 0, 0.5], ["Y", "9e", 0.5, 0, 0], ["Pt", "3a", 0, 0, 0], ["O", "6c", 0, 0, 0.2762], ["O", "18h", 0.1539, 0.8461, 0.0551]], "relaxed_in": "r²SCAN", "starting_structure": "a calculated one from the Alexandria database"}, "ground_state": {"method": "r²SCAN", "program": "dft", "energy_above_hull_meV_per_atom": 44, "magnetic_order": "none"}, "notes_on_the_results": {"notes": ["Every transition is moved up by 1.30 eV, which makes the least direct gap 3.35 eV, as in HSE06. That is also its band gap.", "The transition across r²SCAN's least direct gap, at the zone-boundary point k = (0, 0.5, 1), is forbidden or nearly so: its Kane energy 2|p|²/m is under 0.01 eV. The first transition at that point whose mean Kane energy is 1 eV or more lies 1.73 eV higher.", "Direct absorption that is under 1 per μm, but can still matter in a thick piece, begins at the least direct gap of 3.35 eV.", "Some polarisation reaches 1 per μm at 3.93 eV, but from 4.05 to 4.28 eV none does, and only at 4.85 eV do they all. By axis, it is first reached at 3.93 eV across c and 4.85 eV along c. In between, the strongest absorption falls back to 0.55 per μm, at 4.52 eV.", "Up to 10 eV, the mean ε₂, smoothed by 0.1 eV, has peaks of 4.1 at 5.8 eV, 6.1 at 7.0 eV and 2.0 at 8.9 eV.", "Spin–orbit coupling, which is left out, narrows the least direct gap by 0.09 eV, and may move the onsets by as much.", "A weaker band lies below the main absorption, and the onset at 1 per μm may be either's."]}, "run_times": {"this_property": ["HSE06 single point with band energies (15 atoms, 50 k-points, bands at 2 k-points): 31 s on 16 vCPUs (Intel Xeon).", "r²SCAN single point with independent-particle optics (15 atoms, 4×4×4 k-mesh, 136 bands, k·p interpolation between the k-points): 27 s on 4 vCPUs (Intel Xeon).", "r²SCAN single point with independent-particle optics (15 atoms, 4×4×4 k-mesh, 1 k-point for the optics, 44 empty bands): 17 s on 4 vCPUs (Intel Xeon).", "Together these used 11 vCPU-minutes."]}}